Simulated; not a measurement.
{"formula": "Rb3KCu2F9", "space_group": "P-3m1", "property": "relaxed structure and formation energy", "method": {"name": "r²SCAN", "program": "dft", "known_error": "On oxides and halides in our tests, it missed measured formation enthalpies by 0.07 eV per atom and volumes by 1% on average. Its competing phases and elements may have used any of our builds. Put on one zero, their energies agreed within 0.13 meV per atom in nine of ten, but about one magnetic run in fifty ended in another state."}, "notes": ["A learned potential took the relaxation's first steps, and DFT finished it. No distortion of lower symmetry was looked for, except any that an order of spins or orbitals brings, so the crystal may be unstable against one.", "The hull is built from a list of measured and predicted phases of these elements, in the same method. Most of those were relaxed by a learned potential and then loosely by DFT, which in a few left the potential's cell as it was.", "In our tests the cohesive energies of 22 transition metals missed by 0.4 eV per atom on average, and a compound carries its elements' errors in proportion.", "A label such as Rb1 counts that element's sites, in the structure's order.", "The formation energy is relative to bcc Rb, bcc K, fcc Cu and F₂ molecules.", "Our list of phases has no other structure of this formula, so none was compared.", "Its gap is called direct or indirect in the zone of the magnetic cell, which is twice as large as the crystal's primitive cell and folds its bands.", "r²SCAN can choose the wrong magnetic order, or give one to a crystal that really has none."], "caution": "Some of these results are doubtful; see the notes after them.", "values": {"formation_energy_eV_per_atom": -2.483, "energy_above_hull_meV_per_atom": 29, "cohesive_energy_eV_per_atom": 3.74, "band_gap_eV": 0.58, "gap_is_direct": false, "least_direct_gap_eV": 0.61, "density_g_per_cm3": 4.24, "volume_Å3_per_atom": 15.5, "magnetic_order": "antiferromagnetic", "kind_of_order_is_decided_in_this_method": true, "net_moment_μB_per_formula_unit": 0.0, "dimensions_of_bonding": 3, "is_polar": false, "nearest_neighbours_Å": {"Cu–F": 1.9, "K–F": 2.47, "Rb–F": 2.9}, "neighbours": {"Rb1": "12 F (6 at 2.90 and 6 at 2.97 Å) [RbF₁₂ cuboctahedron]", "Rb2": "12 F (6 at 2.99, 3 at 3.04 and 3 at 3.27 Å) [distorted RbF₁₂ cuboctahedron]", "K": "6 F at 2.47 Å [KF₆ octahedron, angles 83 to 97°]", "Cu": "6 F (3 at 1.90 and 3 at 2.04 Å) [CuF₆ octahedron]", "F1": "2 Cu at 2.04 Å (180° apart) and 4 Rb (2 at 2.97 and 2 at 3.04 Å)", "F2": "1 Cu at 1.90 Å, 1 K at 2.47 Å and 4 Rb (1 at 2.90, 2 at 2.99 and 1 at 3.27 Å)"}, "shortest_distances_of_other_pairs_Å": {"Rb–Cu": 3.6, "Rb–K": 3.66}, "lowest_mixture_of_other_formulas": [{"formula": "Rb2KCuF6", "space_group": "Fm-3m", "share_of_atoms": 0.667, "formation_energy_eV_per_atom": -2.579, "structure_is_from": "the Materials Project"}, {"formula": "RbCuF3", "space_group": "I4/mcm", "share_of_atoms": 0.333, "formation_energy_eV_per_atom": -2.38, "structure_is_from": "the Materials Project"}], "energy_above_that_mixture_meV_per_atom": 29}, "structure": {"cell": {"a": 5.946, "c": 7.593}, "sites": [["Rb", "1a", 0, 0, 0], ["Rb", "2d", "1/3", "2/3", 0.3311], ["K", "1b", 0, 0, 0.5], ["Cu", "2d", "1/3", "2/3", 0.8552], ["F", "3e", 0.5, 0, 0], ["F", "6i", 0.1829, 0.8171, 0.7099]], "relaxed_in": "r²SCAN", "before_relaxation": {"source": "a calculated one from the Alexandria database", "space_group": "P-3m1", "cell": {"a": 6.075, "c": 7.716}, "sites": [["Rb", "1a", 0, 0, 0], ["Rb", "2d", "1/3", "2/3", 0.3246], ["K", "1b", 0, 0, 0.5], ["Cu", "2d", "1/3", "2/3", 0.8524], ["F", "3e", 0.5, 0, 0], ["F", "6i", 0.1831, 0.8169, 0.7079]]}}, "notes_on_the_results": {"notes": ["Through its 6 F, Cu shares corners with 3 Cu (Cu–F–Cu 180°). That count leaves out Rb and K.", "In its magnetic order, a distortion strains the crystal by up to 2.0% and shifts atoms by up to 0.05 Å, which is averaged out in the structure that is given. Before that averaging, Cu has 6 F at 1.87 to 2.09 Å.", "Without a U, the gap in r²SCAN of a compound with moments on an open d shell can be several times too narrow."]}, "run_times": {"relaxation_and_ground_state": ["The learned potential PET-MAD, first guess at the structure, which DFT may not use (15 atoms): 10 s on 4 vCPUs (Intel Xeon).", "r²SCAN single point, 10 runs (15 atoms): from 13 s (100 k-points, light settings) to 45 s (72 k-points, spin-polarised, light settings) on 4 vCPUs (Intel Xeon), summing to 4.3 min.", "r²SCAN single point, 14 runs (spin-polarised): from 12 s (30 atoms, 50 k-points, light settings) to 73 s (60 atoms, 48 k-points, light settings) on 16 vCPUs, summing to 6.9 min.", "r²SCAN relaxation, 5 runs (spin-polarised): from 18 s to 47 s (both of those: 30 atoms, 45 k-points, 6 steps) on 16 vCPUs, summing to 2.5 min.", "r²SCAN single point with band energies, 2 runs (30 atoms, 80 k-points, spin-polarised): 54 s (bands at 50 k-points) and 89 s (bands at 93 k-points) on 16 vCPUs (Intel Xeon).", "Together these used 3.5 vCPU-hours."]}}